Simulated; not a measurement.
{"formula": "TaV2Sb", "space_group": "Ama2", "property": "magnetic moments under pressure", "method": {"name": "r²SCAN, from cells of slightly less and more volume with the shape and atoms relaxed, at 0 K", "program": "dft", "known_error": "In our tests of r²SCAN on three strongly magnetic metals, the net moment's fall with pressure was within 12% of the measured one in two of them, but three times too small in YFe₂, and in 29 crystals whose d ln m/d ln V was 1 or more, another meta-GGA found no magnetic order in half, and typically differed by a factor of two in the rest."}, "notes": ["The values leave out spin–orbit coupling."], "caution": "The crystal's structure or ground state is in some doubt; see the notes after the results.", "values": {"log_moment_slope_with_log_volume": null, "hydrostatic_bulk_modulus_GPa": 176}, "structure": {"cell": {"a": 5.017, "b": 7.118, "c": 7.189}, "sites": [["Ta", "4b", 0.25, 0.1227, 0], ["V", "4a", 0, 0, 0.3627], ["V", "4b", 0.25, 0.3694, 0.2542], ["Sb", "4b", 0.25, 0.2354, 0.6214]], "relaxed_in": "r²SCAN", "starting_structure": "a calculated one from the Open Quantum Materials Database"}, "ground_state": {"method": "r²SCAN", "program": "dft", "energy_above_hull_meV_per_atom": 35, "magnetic_order": "antiferromagnetic", "kind_of_order_is_decided_in_this_method": false}, "notes_on_the_results": {"notes": ["With 2% less and more volume (steps of 0.02 in ln V), and the shape and atoms relaxed, in the same magnetic order, the pressure changes by +3.74 and −3.32 GPa, which is a bulk modulus of 176 GPa. Each 1% of volume changes a by 0.30%, b by 0.36% and c by 0.34%.", "The moments are lost when squeezed, so no slope is given. From the squeezed cell to the stretched one, the integral of the spin density's size is 0.000, 0.126 and 0.209 μB per atom.", "The remaining notes are on the crystal's structure and ground state.", "The magnetic order is undecided, since the lowest states are too close to rank with confidence. DFT often gives a metal weak moments that the real one lacks, so this one's may not be real."]}, "run_times": {"this_property": ["r²SCAN relaxation in a fixed cell, 7 runs (8 atoms, 700 k-points, spin-polarised): from 68 s (3 steps) to 2.2 min (5 steps) on 16 vCPUs (AMD EPYC), summing to 11 min."]}}